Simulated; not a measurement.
{"formula": "Sr2BN2F", "space_group": "Pnma", "property": "Seebeck coefficient against doping and temperature", "of": {"carriers": "holes"}, "method": {"name": "Boltzmann equation at a constant relaxation time, on HSE06's bands with spin–orbit coupling, as our own script fitted them to its levels and r²SCAN's", "program": "The DFT code and BoltzTraP2 26.3.1", "known_error": "In our only tests with gaps over 1 eV in r²SCAN, on three oxides and TiCoSb, whose gaps reach 2.2 eV, it fell short of all 14 measured coefficients, typically by a third. Our checks add no k-points between the lines that a note describes, so a value can occasionally be off by several times what they show, above all where many bands cross near an edge, as in a supercell."}, "notes": ["Each mass is that of one parabolic band with as many holes and the same conductivity or Seebeck coefficient.", "The values without an axis are for grains of all orientations side by side.", "While one sign of carrier conducts, the coefficient depends on how the relaxation time changes with energy, and not on its length. The second set of values has scattering in proportion to the density of states, which in doped crystals missed measurements by more, nearly always falling short, and sometimes had the wrong sign.", "The highest power factor is sought among the dopings of 10¹⁷ to 10²¹ per cm³ that give the coefficient the carriers' own sign, and leave the Fermi level within 0.5 eV of the gap.", "Doping only moves the Fermi level in the static crystal's bands, which is crude at 10²¹ per cm³. Phonon drag and polarons are left out, and whether the crystal can be so doped or so heated isn't calculated.", "The remaining notes are on the crystal's structure and ground state.", "The gap in r²SCAN is typically 20 to 30% too narrow, by our tests."], "structure": {"cell": {"a": 9.865, "b": 3.908, "c": 10.197}, "sites": [["Sr", "4c", 0.0262, 0.25, 0.1616], ["Sr", "4c", 0.1767, 0.25, 0.5201], ["B", "4c", 0.2289, 0.25, 0.8276], ["N", "4c", 0.1472, 0.25, 0.9337], ["N", "4c", 0.3173, 0.25, 0.7293], ["F", "4c", 0.4538, 0.25, 0.1005]], "relaxed_in": "r²SCAN", "starting_structure": "a measured one from the Crystallography Open Database"}, "values": {"net_doping_per_cm3": [1e+18, 1e+19, 1e+20, 1e+21], "seebeck_coefficient_microvolt_per_K": {"300 K": [533, 336, 155, 36], "600 K": [624, 426, 234, 72], "900 K": [680, 482, 287, 113]}, "seebeck_coefficient_with_scattering_by_density_of_states_microvolt_per_K": {"300 K": [481, 286, 110, -5], "600 K": [566, 368, 177, 12], "900 K": [618, 420, 224, 43]}, "seebeck_coefficient_by_axis_microvolt_per_K": {"a": {"300 K": [534, 337, 157, 27], "600 K": [624, 426, 233, 64], "900 K": [678, 480, 284, 109]}, "b": {"300 K": [534, 338, 157, 46], "600 K": [629, 431, 239, 81], "900 K": [685, 487, 292, 116]}, "c": {"300 K": [526, 329, 146, 21], "600 K": [608, 410, 217, 58], "900 K": [666, 468, 273, 107]}}, "conductivity_over_relaxation_time_1e18_per_ohm_m_s": {"300 K": [0.022, 0.21, 2.1, 15], "600 K": [0.019, 0.19, 1.8, 13], "900 K": [0.014, 0.14, 1.4, 9.9]}, "conductivity_over_relaxation_time_by_axis_1e18_per_ohm_m_s": {"a": {"300 K": [0.022, 0.22, 2.1, 16], "600 K": [0.019, 0.19, 1.9, 13], "900 K": [0.015, 0.15, 1.4, 9.9]}, "b": {"300 K": [0.032, 0.32, 3.1, 24], "600 K": [0.029, 0.28, 2.8, 21], "900 K": [0.022, 0.22, 2.2, 16]}, "c": {"300 K": [0.01, 0.1, 0.97, 5.3], "600 K": [0.0082, 0.081, 0.77, 4.4], "900 K": [0.0058, 0.058, 0.55, 3.5]}}, "fermi_level_below_the_valence_band_top_eV": {"300 K": [-0.1, -0.03, 0.04, 0.22], "600 K": [-0.25, -0.13, 0.0, 0.19], "900 K": [-0.44, -0.26, -0.07, 0.15]}, "conductivity_mass_in_electron_masses": {"300 K": [1.3, 1.3, 1.4, 1.9], "600 K": [1.5, 1.5, 1.6, 2.2], "900 K": [2.0, 2.0, 2.0, 2.9]}, "seebeck_mass_in_electron_masses": {"300 K": [1.4, 1.4, 1.4, 1.2], "600 K": [1.4, 1.4, 1.4, 1.2], "900 K": [1.4, 1.4, 1.4, 1.4]}, "highest_power_factor_over_relaxation_time_1e10_W_per_m_K2_s": {"300 K": 5.1, "600 K": 11, "900 K": 15}, "doping_at_that_power_factor_per_cm3": {"300 K": 1e+20, "600 K": 3e+20, "900 K": 4e+20}, "seebeck_coefficient_at_that_power_factor_microvolt_per_K": {"300 K": 137, "600 K": 163, "900 K": 177}, "gap_of_these_bands_eV": 3.74}, "ground_state": {"method": "r²SCAN", "program": "dft", "energy_above_hull_meV_per_atom": 0, "magnetic_order": "none"}, "notes_on_the_results": {"notes": ["The bands are r²SCAN's, corrected by a fit to HSE06's own levels at 38 k-points. Near the edges the fit misses a point that is left out of it by about 1 meV, on average.", "The bands have a gap of 3.74 eV, against a gap of 3.06 eV in r²SCAN with spin–orbit coupling.", "Within 0.3 eV of their top, the valence bands have maxima at Γ (one valley).", "The sums count the calculated bands' states within 1.2 eV of the band edges, with BoltzTraP2's limit on the Fermi function's argument (fd._FD_XMAX) set to 60. For the second set, our script finds the mean squared velocity at each energy in bins of 0.005 meV, on up to eight randomly shifted k-meshes.", "BoltzTraP2 interpolated the bands from 219 k-points that symmetry leaves distinct, and misses further points near the edges by about 1 meV. The crystal's lattice planes lie up to 10.2 Å apart, so each k-point near a band edge was put on a line of 12 across the zone, at right angles to those planes. As a check, the sums were repeated with lines of half as many, and with a Fourier series that is smoother from one line to the next, each time with other random shifts. That changes the given tables of Seebeck coefficients and conductivities by 5% or less, with a coefficient's size taken as at least 86 μV/K and at most 500."]}, "run_times": {"this_property": ["r²SCAN+SOC single point with band energies, 6 runs (24 atoms, 24 k-points): from 19 s (bands at 8 k-points) to 2.1 min (bands at 71 k-points) on 16 vCPUs, summing to 5.5 min.", "Gaussian-process model of a hybrid's correction to the bands, 3 runs: 1 s each on 4 vCPUs (Intel Xeon), summing to 3 s.", "HSE06+SOC single point with band energies, 3 runs (24 atoms, 12 k-points, light settings): from 1.8 min (bands at 9 k-points) to 2.9 min (bands at 12 k-points) on 32 vCPUs (AMD EPYC), summing to 6.5 min.", "BoltzTraP2, band interpolation and Boltzmann transport, 3 runs (24 atoms, 12 bands): from 8 s (155 irreducible k-points) to 13 s (219 irreducible k-points) on 4 vCPUs (AMD EPYC), summing to 33 s.", "BoltzTraP2, band interpolation and search for valleys (24 atoms, 12 bands, 82 irreducible k-points): 3 s on 4 vCPUs (AMD EPYC).", "Together these used 5.0 vCPU-hours."]}}